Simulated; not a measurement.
{"formula": "Cs3Cd2Br3Cl4", "space_group": "Immm", "property": "electric field gradients and quadrupole couplings", "method": {"name": "r²SCAN+rVV10", "program": "dft", "known_error": "In our tests on 74 crystals, 83 quadrupole couplings of various elements lay typically 10% from the measured ones, and within 25% four times in five, though small ones can be far off."}, "notes": ["The gradients are for atoms at rest. Vzz is the tensor's principal value of largest size. A coupling is the size of eQVzz/h, for the isotope's tabulated quadrupole moment Q (Stone, IAEA, INDC(NDS)-0833, 2021). A site's number counts its element's sites in the structure's order.", "The remaining notes are on the crystal's structure and ground state.", "The gap of a halide in r²SCAN+rVV10 is typically 25 to 35% too narrow, by our tests."], "values": {"sites": {"Cs1": {"Vzz_1e21_V_per_m2": -1.59, "asymmetry": 0.67, "isotope": "133Cs", "quadrupole_coupling_size_MHz": 0.132, "highest_NQR_line_MHz": 0.027}, "Cs2": {"Vzz_1e21_V_per_m2": -2.55, "asymmetry": 0.08, "isotope": "133Cs", "quadrupole_coupling_size_MHz": 0.212, "highest_NQR_line_MHz": 0.045}, "Cd": {"Vzz_1e21_V_per_m2": -2.09, "asymmetry": 0.48}, "Br1": {"Vzz_1e21_V_per_m2": 25.8, "asymmetry": 0.0, "isotope": "79Br", "quadrupole_coupling_size_MHz": 193, "highest_NQR_line_MHz": 96.4}, "Br2": {"Vzz_1e21_V_per_m2": 25.1, "asymmetry": 0.02, "isotope": "79Br", "quadrupole_coupling_size_MHz": 187, "highest_NQR_line_MHz": 93.6}, "Cl1": {"Vzz_1e21_V_per_m2": 7.72, "asymmetry": 0.06, "Vzz_axis": "along c (towards a neighbouring Cd)", "isotope": "35Cl", "quadrupole_coupling_size_MHz": 15.2, "highest_NQR_line_MHz": 7.63}, "Cl2": {"Vzz_1e21_V_per_m2": 12.2, "asymmetry": 0.06, "Vzz_axis": "along a (towards a neighbouring Cd)", "isotope": "35Cl", "quadrupole_coupling_size_MHz": 24.1, "highest_NQR_line_MHz": 12.0}}}, "structure": {"cell": {"a": 5.252, "b": 5.459, "c": 27.812}, "sites": [["Cs", "2a", 0, 0, 0], ["Cs", "4i", 0, 0, 0.1835], ["Cd", "4i", 0, 0, 0.3991], ["Br", "2c", 0.5, 0.5, 0], ["Br", "4j", 0.5, 0, 0.0947], ["Cl", "4i", 0, 0, 0.3066], ["Cl", "4j", 0.5, 0, 0.4024]], "relaxed_in": "r²SCAN+rVV10", "starting_structure": "a calculated one from the Alexandria database"}, "ground_state": {"method": "r²SCAN+rVV10", "program": "dft", "energy_above_hull_meV_per_atom": 24, "magnetic_order": "none"}, "notes_on_the_results": {"notes": ["By Löwdin's projections, Cl1's p orbital along the axis of Vzz holds 1.80 electrons, and the two across it 1.89 each on average; Cl2's p orbital along the axis of Vzz holds 1.80 electrons, and the two across it 1.90 each on average. These counts move charge from anions to cations, so they compare only between sites with like neighbours, and to about 0.03 electron. In our tests an imbalance of under 0.2 electron followed the gradient poorly."]}, "run_times": {"this_property": ["r²SCAN+rVV10 single point with electric field gradients (12 atoms, 100 k-points): 43 s on 4 vCPUs (Intel Xeon).", "r²SCAN+rVV10 single point (12 atoms, 100 k-points): 62 s on 4 vCPUs (Intel Xeon).", "Together these used 7.0 vCPU-minutes."]}}